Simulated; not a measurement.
{"formula": "ScHfCu2Al4", "space_group": "Amm2", "property": "optical response and colour of a metal", "method": {"name": "r²SCAN", "program": "dft", "known_error": "In our tests on 21 metals, its reflectance near 633 nm missed the measured one by 4 percentage points in the median, but by 19 to 28 in copper, TiN and AuAl₂, and in an earlier test by 38 in VN."}, "notes": ["The spectrum is that of independent particles, without local fields or spin–orbit coupling. The free electrons' damping isn't calculated, but taken as 0.1 eV. The transitions between bands are smeared by 0.1 eV, and their lifetimes, which would smooth peaks and dips, are left out.", "A reflectance is a flat surface's at normal incidence, and the colour is that of its mirror reflection in daylight. They and ε are means over polarisations. The film is free-standing and has that mean ε, and the sunlight is AM1.5G. The sphere is far smaller than the wavelength, and a value for a range is a mean over photon energy.", "r²SCAN puts the filled d bands of Cu too high, so any transitions from them begin too low, in a true metal by some tenths of an eV.", "The lowest plasmon is taken as the first energy at which ε₁ rises through zero with an ε₂ under 2, or under 5 if that zero is sharp. The strongest peak of energy loss can lie far higher. Over 8 eV ε₁ often grazes zero, so the plasmon can be many eV wide, and another zero could have counted. Its energy hasn't been tested against measurement."], "structure": {"cell": {"a": 6.591, "b": 4.037, "c": 9.653}, "sites": [["Sc", "2a", 0, 0, 0], ["Hf", "2b", 0.5, 0, 0.1458], ["Cu", "2a", 0, 0, 0.2852], ["Cu", "2b", 0.5, 0, 0.8601], ["Al", "4c", 0.2003, 0, 0.706], ["Al", "4c", 0.3039, 0, 0.438]], "relaxed_in": "r²SCAN", "starting_structure": "a calculated one from the Open Quantum Materials Database"}, "values": {"unscreened_plasma_energy_of_free_electrons_eV": 3.38, "least_unscreened_plasma_energy_over_polarisations_eV": 3.01, "polarisation_of_plasmon_and_onset": "along c", "lowest_plasmon_eV": 15.61, "interband_onset_eV": null, "reflectance_percent": {"450 nm": 52, "550 nm": 53, "633 nm": 54, "650 nm": 55}, "permittivity_at_633_nm": {"ε1": 1.7, "ε2": 22}, "interband_ε2": {"0.5 eV": 47, "0.75 eV": 37, "1 eV": 33, "1.25 eV": 28, "1.5 eV": 28, "2 eV": 21, "3 eV": 15, "5 eV": 12}, "colour_CIELAB": {"L*": 78, "a*": 0, "b*": 1, "C*": 1}, "sunlight_absorbed_by_an_opaque_piece_percent": 44, "daylight_through_a_10_nm_film_percent": 22, "width_of_hyperbolic_range_eV": 0.0, "absorption_of_a_small_sphere_in_water_um2_per_um3": {"400 to 700 nm": 13, "700 to 1350 nm": 4.6}, "mean_interband_ε2_from_800_to_2500_nm": 34}, "ground_state": {"method": "r²SCAN", "program": "dft", "energy_above_hull_meV_per_atom": 45, "magnetic_order": "none"}, "notes_on_the_results": {"notes": ["The free electrons' plasma energy is 3.38 eV (3.0 along a, 3.3 along b and 3.8 along c). The plasmon is given for light polarised along c, where the crystal conducts best. That polarisation's ε₁ first rises through zero at 0.78 eV, but with an ε₂ of 35 that is too damped to count as a plasmon. The lowest zero that is sharp, or has little loss, is the plasmon at 15.61 eV.", "For light polarised along c, the ε₂ of the transitions between bands is already over 1 at 0.3 eV, the lowest energy that is looked at, so no onset is given. A clear window, in which it stays under 1 just above the plasmon, is looked for only where the plasmon lies under 5 eV.", "At 633 nm, by axis, ε is 5.9 + 24i along a, 1.8 + 17i along b and −2.6 + 23i along c. Depending on the polarisation, it reflects 54% along a, 50% along b and 58% along c, a contrast of 9 points by the unrounded values.", "The absorption of a small sphere of it in water has no strong, clear peak between 0.5 and 5 eV, but rises to 45 μm² per μm³ by 5 eV. The sphere's plasmon needs ε₁ near −3.5 and a small ε₂.", "From 1.67 eV to 4.00 eV, ε₁ is negative for one polarisation and positive for another, and that is the widest of several such stretches. But to count as hyperbolic it has to be larger in size than ε₂ in both, and no such range is 0.05 eV wide. Within that stretch it comes nearest at 2.80 eV, where ε is −2.1 + 21i along a, 6.3 + 15i along b and −4.4 + 13i along c."]}, "run_times": {"this_property": ["r²SCAN single point with independent-particle optics (8 atoms, 540 k-points, 270-point k-mesh for the optics, 94 bands, k·p interpolation between the k-points): 73 s on 4 vCPUs (AMD EPYC)."]}}